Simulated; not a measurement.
{"formula": "La2Y6Mg", "space_group": "Pnnm", "property": "magnetic ground state among collinear orders", "method": {"name": "r²SCAN", "program": "dft", "known_error": "On metals with no moment on V to Ni or in an f shell in our tests, it told rightly whether a magnet has a net moment or is an antiferromagnet in 4 of 7, gave moments to 7 of 18 that have no magnetic order, and made weak magnets' moments several times too large. Its competing phases and elements may have used any of our builds. Put on one zero, their energies agreed within 0.13 meV per atom in nine of ten, but about one magnetic run in fifty ended in another state."}, "notes": ["The moments are spins alone, and a site's is that within a sphere whose radius is about 0.4 of its atom's shortest bond.", "A label such as Y1 counts that element's sites, in the structure's order."], "caution": "Some of these results are doubtful; see the notes after them.", "values": {"magnetic_order": "antiferromagnetic", "kind_of_order_is_decided_in_this_method": false, "net_moment_μB_per_formula_unit": 0.0, "site_moments_μB": {"La": [0.22, -0.22, 0.03, -0.03], "Y1": [0.13, -0.13, 0.08, -0.08], "Y2": [0.24, -0.24, 0.15, -0.15], "Y3": [0.04, -0.04]}, "list_of_orders": [{"order": "spins opposed in all of the La–Y2 pairs at 3.39 Å (0.2 μB on only half of the Y)", "energy_meV_per_magnetic_atom": -0.4}, {"order": "parallel spins (no moment on La)", "energy_meV_per_magnetic_atom": 0}, {"order": "no moments", "energy_meV_per_magnetic_atom": 12.3}]}, "structure": {"cell": {"a": 10.126, "b": 10.468, "c": 5.594}, "sites": [["La", "4g", 0.3038, 0.2622, 0], ["Y", "4g", 0.0223, 0.672, 0], ["Y", "4g", 0.3267, 0.9394, 0], ["Y", "4g", 0.3621, 0.6094, 0], ["Mg", "2a", 0, 0, 0]], "relaxed_in": "r²SCAN", "starting_structure": "a calculated one from the Alexandria database"}, "ground_state": {"method": "r²SCAN", "program": "dft", "energy_above_hull_meV_per_atom": 94}, "notes_on_the_results": {"notes": ["By their coarse meshes of k-points, the list's energies can be several meV off.", "The magnetic order is undecided, since the lowest states are too close to rank with confidence. One of them has a net moment of 1.1 μB per formula unit, and the values are for another. Spins are opposed in all of the La–Y2 pairs at 3.39 Å and in all of the La–Y1 pairs at 3.44 Å. DFT often gives a metal weak moments that the real one lacks, so this one's may not be real.", "This is the lowest state found from 12 collinear starts. The list's distances and energies, per magnetic atom, are from rougher runs with fewer k-points, on the structure relaxed from parallel spins. The order that ends lowest has all of La–Y2 at 3.39 Å and half of Y2–Y2 at 6.13 Å opposed. With the two compared states relaxed and with the full k-points, this state lies 2.4 meV per magnetic atom below parallel spins. The atoms that count as magnetic here are half of the La and half of the Y.", "In its magnetic order, a distortion strains the crystal by up to 1.2% and shifts atoms by up to 0.07 Å, which is averaged out in the structure that is given."]}}